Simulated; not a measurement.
{"reaction": "TeH(OEt) → Te + EtOH", "what": "Reductive elimination of H–OEt from ethoxohydridotellurium, in the gas", "ligands": {"OEt": "ethoxo"}, "about": "Each species is calculated as one uncharged molecule in vacuum, in its lowest form found, whatever its form in a real solid, liquid or vapour. Molecules are chosen to fill series, and some have never been made.", "series": ["Reductive elimination of H–OEt from MH(OEt), in the gas", "Reductive elimination of H–X from TeHX, in the gas"], "method": {"program": "The DFT code, in Gaussian basis sets, with all electrons and scalar relativity (X2C).", "structures": "Shapes, conformers and spins were searched with the learned potential OrbMol-v2. The lowest few of each spin were then relaxed in PBE0-D3(BJ), which also gave the harmonic vibrations. That used x2c-TZVPPall on C and H, and the energies' basis on other atoms.", "energies": "Single points on those structures, each with a search for lower electronic states, in x2c-TZVPPall (quadruple zeta from K on) with added diffuse functions, and with no counterpoise correction. Open shells are unrestricted, and so is a singlet where that lowers it. Each species has the spin that is lowest in ωB97M-V, which is the main method. ωB97M(2) is a double hybrid.", "CCSD(T)": "On restricted Hartree–Fock orbitals, in x2c-TZVPPall, plus MP2's change on going to x2c-QZVPPall with added diffuse functions. Hf to Hg instead have cc-pwCVTZ-PP and cc-pwCVQZ-PP, with core potentials. The valence is correlated, with any shells just under it, and the rest is frozen. It isn't extrapolated to a complete basis.", "thermal_terms": "An ideal gas at 1 bar, of rigid rotors with PBE0-D3(BJ)'s unscaled harmonic vibrations. The entropy of modes under about 100 cm⁻¹ is damped by Grimme's formula. Only one conformer counts, so entropies and free energies of floppy molecules are rough. All the methods share these terms, and the spin–orbit shift.", "charges_and_bond_orders": "Intrinsic charges and spin populations come from the DFT code's own form of intrinsic atomic orbitals, and bond orders are Wiberg–Mayer indices in similar orbitals.", "spin_orbit_coupling": "Only degenerate radicals' first-order lowering is counted, from their PBE0 orbitals, or for a free atom from the DFT code's built-in PBE atom."}, "check_against_measurements": "This reaction counts as unchecked, as the check had too few cases like it. On 16 measured enthalpies of reductive elimination (of H2, CH4, SiH4 or a halogen, mostly from groups 13 and 14), ωB97M-V is off by a mean of 11 kJ/mol (3.7%), and passes the marks that were set beforehand.", "check_of_the_search": "Of 139 random reactions that were searched again, with 2.5 times the effort and other random starts, 0 of 263 species and 2 of 32 saddles came out over 4 kJ/mol lower. The largest fall in a barrier was 41 kJ/mol (13%). The reaction enthalpies moved by a mean of 0.1 kJ/mol (0.04%). That leaves out 1 whose repeat hadn't ended.", "doubts": ["Te has a degenerate ground state, whose spin–orbit lowering (about 27 kJ/mol to first order) is treated only roughly, and may be missed in part or wholly. Every method shares that error."], "products_less_reactants": {"enthalpy_at_298_K_kJ_per_mol": {"ωB97M-V": 38.8, "PBE0-D3(BJ)": 46.6, "r²SCAN-D4": 49.4, "ωB97M(2)": 49.4, "CCSD(T)": 42.2}, "agreement": "The 5 values agree on its sign. They span 11 kJ/mol, or 27% of ωB97M-V's.", "its_parts_kJ_per_mol": {"ωB97M-V electronic energy": 54.2, "spin–orbit shift": -26.6, "PBE0-D3(BJ) zero-point energy": 9.8, "heating to 298 K": 1.4}, "PBE0-D3(BJ)_entropy_at_298_K_J_per_mol_K": 114, "ωB97M-V_Gibbs_energy_at_1_bar_kJ_per_mol": {"298 K": 5, "500 K": -19, "700 K": -42}, "D3(BJ)_dispersion's_part_of_PBE0's_value_kJ_per_mol": 7.2}, "barrier": {"path": "One step, in the reactant's spin, in which a hydrogen moves from the centre to the ligand, which leaves. No other mechanism was searched, and one may be faster. No saddle in the product's spin was searched, nor the crossing to it, so the real rate may be higher or lower by powers of ten.", "search": "It's the lowest found in 24 tries with the learned potential OrbMol-v2, refined in PBE0-D3(BJ). It was followed downhill to both sides in PBE0-D3(BJ) too.", "check_against_measurements": "This reaction counts as unchecked, as the check had too few cases like it. A check on 9 measured activation energies (of β-hydride elimination from alkyls of B, Al and Ga, and of the decay of SiH4, Si2H6 and GeH4) missed its marks, as only 5 gave a saddle in PBE0. With ωB97M-V added for such saddles, 9 of the same cases give one, and ωB97M-V is off by a mean of 10 kJ/mol (6.3%), and most on Si2H6, whose saddle lies under its products. Its changes between like molecules are 83% off, and too few are clear for a verdict.", "notes": ["The saddle is a singlet, and leads to products of that spin or to their complex. Reaching the triplet product needs a change of spin, and a saddle in that spin may lie lower."], "from_the_separate_reactants_to_the_saddle_without_tunnelling": {"enthalpy_at_298_K_kJ_per_mol": {"ωB97M-V": 160.9, "PBE0-D3(BJ)": 151.9, "r²SCAN-D4": 144.8, "ωB97M(2)": 156.5, "CCSD(T)": 152.5}, "agreement": "The 5 values agree on its sign. They span 16 kJ/mol, or 10% of ωB97M-V's.", "its_parts_kJ_per_mol": {"ωB97M-V electronic energy": 170.6, "spin–orbit shift": -4.0, "PBE0-D3(BJ) zero-point energy": -4.1, "heating to 298 K": -1.5}, "PBE0-D3(BJ)_entropy_at_298_K_J_per_mol_K": -8, "ωB97M-V_Gibbs_energy_at_1_bar_kJ_per_mol": {"298 K": 163, "500 K": 165, "700 K": 166}, "D3(BJ)_dispersion's_part_of_PBE0's_value_kJ_per_mol": -1.5}, "saddle_in_PBE0-D3(BJ)": {"imaginary_wavenumber_cm⁻¹": 1486, "breaking": [{"bond": "Te–H", "length_Å": 1.753, "order": 0.67}, {"bond": "Te–O", "length_Å": 2.144, "order": 0.8}], "forming": [{"bond": "O–H", "length_Å": 1.393, "order": 0.27}], "moving_hydrogen's_intrinsic_charge_e": 0.21, "centre's_intrinsic_charge_e": 0.08, "atoms_Å": "Te 0.000 0.000 0.000; H 1.262 -1.164 0.355; C -0.679 -2.618 -2.215; C 0.380 -2.768 -1.156; O 1.107 -1.557 -0.972; H -1.222 -3.557 -2.344; H -0.238 -2.335 -3.171; H -1.405 -1.854 -1.921; H 1.133 -3.507 -1.448; H -0.061 -3.086 -0.205"}}, "rates": {"method": "Transition-state theory for this one path, with no tunnelling or recrossing. It's capped where the step or its reverse would outrun the collisions of hard spheres 5 Å across. No saddle in the product's spin was searched, nor the crossing to it, so the real rate may be higher or lower by powers of ten. It's the forward rate alone, in the high-pressure limit, so a small molecule at a reactor's pressure can be far slower, and a surface far faster. The rates aren't checked against measurements, and an error of 10 kJ/mol changes one 8-fold at 300 °C. The methods share their entropies, whose error can be tenfold too, and isn't in the spread.", "200 °C": {"log10_of_the_rate_per_s": {"ωB97M-V": -5.2, "PBE0-D3(BJ)": -4.2, "r²SCAN-D4": -3.4, "ωB97M(2)": -4.7, "CCSD(T)": -4.2}, "spread_across_methods_in_powers_of_ten": 1.8, "in_ωB97M-V": {"set_by": "the saddle", "ΔH_kJ_per_mol": 160, "log10_of_the_prefactor_of_exp(−ΔH/RT)_per_s": 12.5}}, "300 °C": {"log10_of_the_rate_per_s": {"ωB97M-V": -2.0, "PBE0-D3(BJ)": -1.2, "r²SCAN-D4": -0.5, "ωB97M(2)": -1.6, "CCSD(T)": -1.2}, "spread_across_methods_in_powers_of_ten": 1.5, "in_ωB97M-V": {"set_by": "the saddle", "ΔH_kJ_per_mol": 159, "log10_of_the_prefactor_of_exp(−ΔH/RT)_per_s": 12.5}}, "400 °C": {"log10_of_the_rate_per_s": {"ωB97M-V": 0.3, "PBE0-D3(BJ)": 1.0, "r²SCAN-D4": 1.5, "ωB97M(2)": 0.6, "CCSD(T)": 0.9}, "spread_across_methods_in_powers_of_ten": 1.2, "in_ωB97M-V": {"set_by": "the saddle", "ΔH_kJ_per_mol": 159, "log10_of_the_prefactor_of_exp(−ΔH/RT)_per_s": 12.6}}}, "species": [{"species": "TeH(OEt)", "name": "ethoxohydridotellurium", "formula": "C2H6OTe", "spin": "singlet", "starts_relaxed": {"by the learned potential": 32, "by DFT, until clearly higher": 3}, "in_PBE0-D3(BJ)": {"bonds_to_the_centre": [{"ligand": "H", "count": 1, "distances_Å": {"Te–H": 1.669}, "bond_order": 0.96, "relaxed_force_constant_N_per_m": 259, "ligand's_intrinsic_charge_e": -0.04}, {"ligand": "OEt", "count": 1, "distances_Å": {"Te–O": 1.955}, "bond_order": 0.82, "relaxed_force_constant_N_per_m": 320, "ligand's_intrinsic_charge_e": -0.41}], "angles_degrees": {"H–Te–O": [95]}, "centre's_charge_e": {"intrinsic": 0.45, "Bader": 0.78}, "dipole_moment_D": 1.15, "highest_filled_level_eV": -6.32, "orbital_gap_eV": 4.64, "zero_point_energy_kJ_per_mol": 200.6, "entropy_at_298_K_J_per_mol_K": 339, "strongest_harmonic_infrared_bands_[cm⁻¹,km/mol]": [[640, 38], [1084, 93], [1133, 68], [2100, 65], [3004, 34]], "atoms_Å": "Te 0.000 0.000 0.000; H 0.983 -0.357 -1.300; C -3.549 -0.734 -2.150; C -2.252 -1.077 -1.461; O -1.642 0.140 -1.053; H -4.045 -1.646 -2.489; H -3.367 -0.097 -3.016; H -4.218 -0.207 -1.469; H -1.585 -1.619 -2.144; H -2.430 -1.724 -0.594"}}, {"species": "Te", "name": "tellurium atom", "formula": "Te", "spin": "triplet", "⟨S²⟩_in_ωB97M-V": 2.003, "spins_tried": ["singlet", "triplet"], "electronic_energies_of_other_low_spins_over_this_one_kJ_per_mol": {"broken-symmetry singlet (a mixture of spins, with ⟨S²⟩ = 1.01 in ωB97M-V)": {"ωB97M-V": 29.7, "PBE0-D3(BJ)": 32.4, "r²SCAN-D4": 31.2, "ωB97M(2)": 35.5}}, "in_PBE0-D3(BJ)": {"centre's_intrinsic_spin_population": 2.0, "dipole_moment_D": 0.0, "highest_filled_level_eV": -6.29, "orbital_gap_eV": 2.26, "zero_point_energy_kJ_per_mol": 0.0, "entropy_at_298_K_J_per_mol_K": 183, "atoms_Å": "Te 0.000 0.000 0.000"}}, {"species": "EtOH", "name": "ethanol", "formula": "C2H6O", "smiles": "CCO", "spin": "singlet"}], "run_times": ["search over shapes, conformers and spins, with the learned potential OrbMol-v2, 2 runs (9 to 10 atoms): 52 to 55 s each on 4 vCPUs (AMD EPYC).", "PBE0-D3(BJ) relaxations and vibrations, in the DFT code, 3 runs (1 to 10 atoms): 13 to 127 s each on 4 vCPUs (AMD EPYC).", "single points in four functionals, with PBE0's charges and bond orders, in the DFT code, 5 runs (1 to 10 atoms): 12 to 172 s each on 4 vCPUs (AMD EPYC).", "PBE0 single points without and with spin–orbit coupling, in the DFT code, 4 runs (1 to 10 atoms): 4 to 18 s each on 4 vCPUs (AMD EPYC).", "CCSD(T) in a triple-zeta basis, and MP2 in a quadruple-zeta one, in the DFT code, 2 runs (10 atoms): 21 to 24 s each on 16 vCPUs (AMD EPYC).", "CCSD(T) in a triple-zeta basis, and MP2 in a quadruple-zeta one, in the DFT code (1 atoms): 10 s on 4 vCPUs (AMD EPYC).", "CCSD(T) in a triple-zeta basis, and MP2 in a quadruple-zeta one, in the DFT code (9 atoms): 7 s on 8 vCPUs (AMD EPYC).", "search for the saddle point, with the learned potential OrbMol-v2 (10 atoms): 128 s on 4 vCPUs (AMD EPYC).", "PBE0-D3(BJ) saddle search and vibrations, in the DFT code (10 atoms): 177 s on 4 vCPUs (AMD EPYC)."]}